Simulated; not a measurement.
{"material": "amorphous Si₂₈Ge₈Te₆₄", "family": "selector and phase-change alloys", "design": {"base": "Te", "second": "Si", "second_percent": 28, "third": "Ge", "third_percent": 8, "fourth": null, "fourth_percent": 0}, "nominal_atomic_percent": {"Ge": 8.0, "Si": 28.0, "Te": 64.0}, "method": "One cell of this glass, which learned potentials quenched from the melt and DFT then relaxed. One cell's values scatter about the glass's. The melts were cooled under a load, which was chosen to bring six trial glasses near their measured densities. So fast a quench leaves more disorder than a real glass has, and the composition may really crystallise or unmix. VASP then calculated the cells in r²SCAN+rVV10 at one k-point, without spin. A cell counts as relaxed if no force is over 0.15 eV/Å. A learned potential proposes how the ions follow a strain or a field, and directions in which it slides are pinned. That can leave one cell's modulus a fifth too high. The moduli are Voigt's averages, an upper bound. Neighbours are counted within 0.4 Å of the sum of their covalent radii but not across four-membered rings, and their means are over the atoms. The mean bond length averages each kind of bond's median. The formation energy is from the elements' crystals and molecules, whose runs had their own cutoff and k-meshes, with no correction. The electrons' responses are plain r²SCAN's. The spectrum is of independent electrons on a finer mesh, with the empty bands raised by HSE06's shift. Tauc's line is fitted where α is 100,000 to 400,000 per cm. The index is at 1550 nm, from that spectrum alone. The index leaves out the defects' absorption, below the Tauc gap or under 0.25 eV in r²SCAN. A nearly gapless cell's index can be a fifth from the others'.", "check_against_measurements": {"summary": "Against measurements on chalcogenide films and glasses, this method's mean error, and its root-mean-square error in a change, were: density 3% low and 4% (32 cases, and 1 with no value); Young's modulus 14% low and 20% (32 cases); index 7% high and 11% (18 cases); dielectric constant κ 4% high and 24% (8 cases, and 2 with no value); Tauc gap 22% low and 29% (27 cases). Over amorphous materials of all sorts, they were 1% high and 2% for 50 bond lengths, and 1% high and 13% for 53 coordination numbers. Between like materials the Tauc gap did no better than predicting no change. There were too few cases to judge dielectric constant κ. No formation energy or thermal conductivity was compared.", "properties": {"density": {"bar": "met", "least_change_taken_as_resolved": "10%"}, "Young's modulus": {"bar": "missed, with an error in a change of 20%, against a bar of 13% and 44% for predicting no change", "least_change_taken_as_resolved": "22%"}, "refractive index": {"bar": "missed, with an error in a change of 11%, against a bar of 3.5% and 22% for predicting no change", "least_change_taken_as_resolved": "13%"}, "mean bond length": {"bar": "missed, with an error in a change of 2.7% among films, against a bar of 2% and 22% for predicting no change", "least_change_taken_as_resolved": "4%"}, "mean coordination number": {"bar": "missed, with an error in a change of 13% (15% among films), against a bar of 10% and 69% for predicting no change", "least_change_taken_as_resolved": "17%"}}, "failed": {"Tauc gap, between like materials": "an error in a change of 29%, against a bar of 9% and 24% for predicting no change"}}, "atoms_in_the_cell": {"Ge": 8, "Si": 28, "Te": 64}, "density_g_per_cm3": 4.67, "youngs_modulus_gpa": 24.129, "mean_coordination": 2.72, "mean_bond_length_angstrom": 2.572, "formation_energy_ev_per_atom": 0.024, "refractive_index": 3.523, "tauc_gap_ev": 0.736, "bulk_modulus_gpa": 17.741, "shear_modulus_gpa": 9.475, "hse06_gap_between_levels_at_gamma_ev": 0.391, "failures": ["It gave no response to a field. Its gap in r²SCAN is under 0.25 eV, which is too narrow for a finite field."], "structure_from_the_learned_potential": {"cubic_cell_side_angstrom": 15.065, "positions_angstrom": {"Ge": [[1.642, 0.72, 14.283], [1.754, 4.346, 3.36], [9.533, 6.049, 10.244], [7.109, 14.076, 12.052], [5.713, 11.977, 9.538], [7.395, 7.456, 6.736], [5.894, 0.979, 10.014], [8.213, 12.316, 13.551]], "Si": [[10.865, 13.986, 6.329], [14.068, 4.886, 5.249], [6.986, 11.388, 0.443], [12.98, 9.268, 1.789], [8.245, 4.373, 13.582], [13.899, 13.043, 7.965], [9.947, 8.472, 3.992], [5.635, 12.101, 3.753], [0.362, 9.859, 9.286], [3.973, 11.037, 2.489], [14.927, 6.258, 10.086], [4.25, 3.822, 13.401], [14.881, 2.76, 5.977], [9.502, 8.719, 1.707], [14.833, 1.232, 2.536], [0.612, 13.55, 9.495], [8.548, 9.764, 10.6], [14.481, 1.481, 14.143], [8.809, 0.839, 14.869], [14.601, 9.755, 11.461], [13.427, 4.867, 8.877], [8.39, 1.52, 6.775], [14.818, 3.521, 2.092], [13.939, 0.94, 4.79], [14.893, 13.675, 11.742], [0.683, 8.887, 0.051], [5.895, 4.192, 7.353], [11.581, 0.698, 4.985]], "Te": [[9.41, 10.304, 5.681], [2.225, 1.057, 1.733], [6.321, 4.071, 11.963], [8.335, 14.126, 6.152], [11.001, 10.643, 1.068], [6.104, 10.678, 5.793], [8.314, 11.926, 9.311], [9.121, 1.86, 2.132], [2.216, 2.573, 5.248], [13.138, 11.805, 11.877], [14.715, 13.693, 5.602], [13.59, 0.83, 11.887], [10.189, 13.823, 14.476], [13.298, 7.579, 11.514], [8.392, 1.656, 9.271], [8.227, 5.146, 8.028], [14.95, 10.844, 1.471], [3.308, 1.659, 12.513], [10.582, 14.7, 2.933], [1.195, 4.381, 11.147], [2.603, 7.498, 0.859], [7.14, 8.908, 0.903], [2.166, 12.669, 3.142], [7.712, 12.687, 2.477], [9.736, 10.287, 12.756], [4.901, 12.584, 11.903], [12.713, 4.404, 3.181], [1.502, 13.288, 13.595], [12.527, 6.05, 6.853], [4.479, 11.375, 0.034], [11.624, 11.932, 5.05], [2.174, 11.58, 9.433], [13.713, 10.531, 7.567], [1.436, 7.664, 8.696], [6.424, 0.241, 14.4], [5.036, 9.459, 8.97], [3.387, 10.213, 5.993], [3.377, 8.749, 3.383], [13.301, 0.154, 0.848], [4.259, 4.942, 2.774], [4.89, 6.272, 6.406], [5.037, 3.171, 0.719], [10.113, 8.365, 9.155], [0.916, 6.409, 4.712], [6.408, 8.567, 11.197], [6.512, 2.615, 5.472], [13.588, 7.538, 0.066], [4.855, 14.12, 8.126], [9.899, 2.501, 13.279], [9.33, 6.543, 12.832], [10.499, 2.721, 5.95], [12.514, 8.373, 4.105], [11.706, 14.057, 8.708], [11.53, 4.259, 10.38], [14.593, 3.944, 14.669], [4.393, 3.103, 8.986], [14.518, 2.538, 8.481], [7.706, 4.928, 0.933], [2.155, 0.344, 8.71], [2.769, 5.859, 12.969], [10.263, 6.423, 0.89], [8.668, 6.407, 4.531], [1.618, 9.598, 12.872], [4.285, 14.182, 4.219]]}}, "structure_relaxed_by_dft": {"cubic_cell_side_angstrom": 15.022, "positions_angstrom": {"Ge": [[1.704, 0.7, 14.345], [1.791, 4.427, 3.555], [9.191, 5.891, 10.315], [7.164, 14.084, 11.925], [5.679, 11.988, 9.487], [7.522, 7.472, 6.944], [5.81, 0.955, 9.958], [8.298, 12.239, 13.351]], "Si": [[10.859, 13.978, 6.332], [13.954, 4.943, 5.313], [7.06, 11.335, 0.304], [13.001, 9.213, 1.73], [8.174, 4.327, 13.656], [13.893, 13.06, 7.965], [9.926, 8.579, 3.919], [5.666, 12.022, 3.651], [0.301, 9.829, 9.24], [4.018, 11.039, 2.318], [14.713, 6.304, 10.103], [4.253, 3.839, 13.391], [14.726, 2.823, 6.066], [9.544, 8.747, 1.604], [14.843, 1.318, 2.644], [0.682, 13.467, 9.473], [8.531, 9.738, 10.472], [14.505, 1.469, 14.192], [8.79, 0.746, 14.789], [14.514, 9.76, 11.418], [13.225, 4.889, 8.931], [8.339, 1.501, 6.721], [14.848, 3.594, 2.181], [13.867, 0.987, 4.844], [14.925, 13.649, 11.719], [0.756, 8.7, 14.988], [5.773, 4.045, 7.214], [11.525, 0.696, 4.938]], "Te": [[9.387, 10.379, 5.616], [2.295, 1.089, 1.849], [6.319, 4.097, 11.937], [8.331, 14.076, 6.107], [11.091, 10.656, 0.957], [6.022, 10.538, 5.704], [8.278, 11.93, 9.216], [9.121, 1.799, 2.075], [2.113, 2.571, 5.403], [13.118, 11.832, 11.871], [14.712, 13.715, 5.606], [13.624, 0.835, 11.912], [10.266, 13.765, 14.338], [13.031, 7.714, 11.376], [8.319, 1.625, 9.226], [8.094, 4.966, 7.903], [0.045, 10.662, 1.424], [3.271, 1.697, 12.504], [10.542, 14.574, 2.911], [1.062, 4.516, 11.288], [2.657, 7.206, 0.799], [7.192, 8.853, 0.749], [2.201, 12.604, 3.084], [7.789, 12.516, 2.43], [9.899, 10.204, 12.525], [4.842, 12.746, 11.792], [12.697, 4.481, 3.175], [1.534, 13.237, 13.6], [12.368, 6.074, 6.891], [4.531, 11.348, 14.904], [11.656, 11.956, 5.023], [2.206, 11.471, 9.255], [13.596, 10.545, 7.561], [1.34, 7.607, 8.713], [6.424, 0.106, 14.317], [5.046, 9.425, 8.987], [3.307, 9.941, 5.824], [3.723, 8.686, 3.208], [13.299, 0.214, 0.988], [4.414, 4.997, 3.452], [4.651, 6.051, 6.143], [4.893, 3.349, 0.78], [9.789, 8.136, 8.885], [0.832, 6.493, 4.807], [6.359, 8.768, 11.319], [6.344, 2.362, 5.411], [13.589, 7.418, 0.059], [4.846, 14.103, 7.938], [9.813, 2.457, 13.227], [9.332, 6.509, 13.127], [10.405, 2.74, 5.849], [12.483, 8.407, 4.063], [11.715, 14.123, 8.706], [11.317, 4.224, 10.39], [14.653, 3.949, 14.7], [4.346, 3.136, 9.018], [14.425, 2.641, 8.552], [7.368, 4.763, 1.002], [2.329, 0.268, 8.809], [2.866, 5.995, 12.897], [10.351, 6.462, 0.833], [8.713, 6.558, 4.665], [1.627, 9.479, 12.745], [4.349, 14.119, 4.13]]}}, "run_times": ["melt and quench on a learned NEP in LAMMPS, and an anneal on PET-MAD-S 1.6, 6 runs (100 atoms): 1,116 to 1,508 s each on 4 vCPUs (AMD EPYC).", "r²SCAN+rVV10 relaxation in VASP, 6 runs (100 atoms): 531 to 3,030 s each on 16 vCPUs (AMD EPYC).", "r²SCAN response to a field in VASP, 3 runs (100 atoms): 2,436 to 4,032 s each on 16 vCPUs (AMD EPYC).", "r²SCAN+rVV10 force constants in VASP, 3 runs (100 atoms): 727 to 1,371 s each on 16 vCPUs (AMD EPYC).", "r²SCAN+rVV10 elastic constants in VASP, 6 runs (100 atoms): 786 to 2,058 s each on 16 vCPUs (AMD EPYC, Intel Xeon).", "HSE06 levels in VASP, 4 runs (100 atoms): 161 to 277 s each on 16 vCPUs (AMD EPYC, Intel Xeon).", "r²SCAN optical spectrum in VASP, 4 runs (100 atoms): 518 to 1,122 s each on 16 vCPUs (AMD EPYC, Intel Xeon).", "r²SCAN response to a field in VASP, with no result: 148 s on 16 vCPUs (AMD EPYC)."]}